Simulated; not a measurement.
{"formula": "CsTlIn2Br8", "space_group": "I-4", "property": "effective masses", "method": {"name": "r²SCAN+rVV10 without spin–orbit coupling or phonons, as the bare bands' conductivity masses, averaged over each edge's carriers at 300 K", "program": "The DFT code and BoltzTraP2 26.3.1"}, "notes": ["A carrier's mass is the harmonic mean over directions.", "The distance to the next band is the least at one k-point, among the states within 0.1 eV of the edge.", "Spin–orbit coupling on its heavy atoms can change the masses markedly.", "Coordinates of k are in the reciprocal axes of the conventional cell.", "The remaining notes are on the crystal's structure and ground state.", "Without spin–orbit coupling, the gap in r²SCAN+rVV10 of a halide of Tl or Pb is typically about 10% too narrow.", "With spin–orbit coupling a gap in r²SCAN+rVV10 is usually too narrow, so it needn't be nearer the real one than the gap without."], "caution": "Some of these results are doubtful; see the notes after them.", "values": {"electron_mass_mₑ": 1.1, "electron_masses_by_direction_mₑ": {"in the ab plane": 1.1, "along c": 1.3}, "electron_density_of_states_mass_mₑ": 2.9, "effective_density_of_conduction_states_at_300_K_per_cm3": 1.2e+20, "conduction_bottom_at": "near k = (0.25, 0.36, 1)", "distance_to_the_next_conduction_band_eV": 0.39, "hole_mass_mₑ": 7.1, "hole_masses_by_direction_mₑ": {"in the ab plane": 5.7, "along c": 15}, "hole_density_of_states_mass_mₑ": 9.3, "effective_density_of_valence_states_at_300_K_per_cm3": 7.2e+20, "valence_top_at": "near k = (0.13, 0.48, 0.08)", "distance_to_the_next_valence_band_eV": 0.0}, "structure": {"cell": {"a": 7.359, "c": 16.491}, "sites": [["Cs", "2a", 0, 0, 0], ["Tl", "2c", 0, 0.5, 0.25], ["In", "2b", 0, 0, 0.5], ["In", "2d", 0, 0.5, 0.75], ["Br", "8g", 0.1455, 0.2408, 0.4118], ["Br", "8g", 0.1637, 0.7403, 0.8315]], "relaxed_in": "r²SCAN+rVV10", "starting_structure": "a calculated one from the Alexandria database"}, "ground_state": {"method": "r²SCAN+rVV10", "program": "dft", "energy_above_hull_meV_per_atom": 43, "magnetic_order": "none"}, "notes_on_the_results": {"notes": ["HSE06 puts the conduction bottom at zone-boundary point k = (0, 0, 1), so the electrons' masses may differ from these."], "on_the_method": {"known_error": "We have no test on bands as narrow as its holes', whose masses depend strongly on the functional, and whose real carriers often hop as small polarons."}}, "run_times": {"this_property": ["r²SCAN+rVV10 single point with band energies, 5 runs (12 atoms, 3×3×3 k-mesh): from 8 s (bands at 24 k-points) to 48 s (bands at 320 k-points) on 16 vCPUs (Intel Xeon), summing to 2.8 min.", "r²SCAN+rVV10 single point with band energies (12 atoms, 3×3×3 k-mesh, bands at 2 k-points): 13 s on 4 vCPUs (Intel Xeon).", "BoltzTraP2, band interpolation and Boltzmann transport (12 atoms, 9 bands, 410 irreducible k-points): 6 s on 4 vCPUs (AMD EPYC).", "Together these used 45 vCPU-minutes."]}}